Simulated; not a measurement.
{"formula": "C10H8ClCuN2S", "space_group": "P-1", "property": "dielectric response", "method": {"name": "r²SCAN perturbation theory for the field, and r²SCAN+rVV10 finite displacements for the vibrations, at 0 K", "program": "dft", "known_error": "In our tests against measurements, in r²SCAN, electronic permittivities under 5, in transition metals' compounds, were typically 10% off (4 crystals), and static ones under 20 were 4% off (85, mostly measured at room temperature), but no tested crystal was molecular or hydrogen-bonded."}, "notes": ["Harmonic stretches of bonds to H lie several per cent above the real ones.", "In our tests on crystals that have gaps under 1.5 eV and no Pb or Bi, the electronic permittivity was up to 40% off.", "Our six compounds of Cu had electronic permittivities 15 to 38% too high.", "Any group that turns in the real crystal, and would add to the static permittivity, is held here in one orientation.", "The indices and the reflectance, at normal incidence, hold well below the gap and above the vibrations, and the polarisability is by Clausius and Mossotti's relation. A single permittivity is a mean over directions, and the single index and the reflectance follow from the mean electronic permittivity. The principal indices are listed lowest first, and the birefringence is their spread.", "Tensors have x along a and y in the plane of a and b, and a Born tensor is that of the atom at its site's listed position, with a row for each direction of the field. An element's sites are numbered in the structure's order.", "The listed frequencies are harmonic, at Γ and transverse, with each degenerate set given once. Stability away from Γ wasn't calculated.", "The remaining notes are on the crystal's structure and ground state.", "r²SCAN binds monovalent Cu in halides too weakly against divalent Cu and the metal, by 0.3 to 0.5 eV for each Cu atom in our tests against measurement. So it makes the real CuCl, CuBr and CuI unstable, and halides with less Cu too stable.", "r²SCAN+rVV10 puts Cu's and Ag's filled d levels too high, so such a compound's gap is typically 0.6 to 1.1 eV too narrow, and can close."], "caution": "Some of these results are doubtful; see the notes after them.", "structure": {"cell": {"a": 7.583, "b": 8.58, "c": 9.324, "alpha": 70.62, "beta": 69.68, "gamma": 63.66}, "sites": [["N", "2i", 0.0454, 0.2314, 0.1683], ["N", "2i", 0.2124, 0.7221, 0.6021], ["H", "2i", 0.0952, 0.4651, 0.6188], ["H", "2i", 0.1803, 0.6166, 0.1715], ["H", "2i", 0.2748, 0.1931, 0.9696], ["H", "2i", 0.3607, 0.8841, 0.2203], ["H", "2i", 0.38, 0.43, 0.9667], ["H", "2i", 0.3534, 0.6642, 0.7781], ["H", "2i", 0.357, 0.1385, 0.6903], ["H", "2i", 0.3588, 0.2486, 0.4027], ["Cu", "2i", 0.0086, 0.9793, 0.8335], ["C", "2i", 0.0094, 0.5363, 0.7128], ["C", "2i", 0.0512, 0.6749, 0.7191], ["C", "2i", 0.1458, 0.5067, 0.1715], ["C", "2i", 0.1996, 0.7913, 0.4474], ["C", "2i", 0.197, 0.2734, 0.0576], ["C", "2i", 0.2524, 0.4071, 0.0564], ["C", "2i", 0.3658, 0.8339, 0.3424], ["C", "2i", 0.3663, 0.7111, 0.6536], ["C", "2i", 0.4774, 0.2409, 0.4469], ["C", "2i", 0.4776, 0.1796, 0.6066], ["S", "2i", 0.0117, 0.1703, 0.6058], ["Cl", "2i", 0.2673, 0.9031, 0.9519]], "relaxed_in": "r²SCAN+rVV10", "starting_structure": "a measured one from the Crystallography Open Database"}, "values": {"static_permittivity": 4.49, "electronic_permittivity": 3.73, "ionic_permittivity": 0.76, "refractive_index": 1.93, "principal_refractive_indices": [1.751, 1.998, 2.032], "birefringence": 0.281, "reflectance_below_the_gap": 0.101, "electronic_polarisability_Å3_per_formula_unit": 28.3, "static_permittivity_tensor": [[4.64, 0.11, 0.17], [0.11, 3.8, 0.03], [0.17, 0.03, 5.03]], "electronic_permittivity_tensor": [[4.02, 0.21, 0.09], [0.21, 3.12, -0.08], [0.09, -0.08, 4.05]], "born_charges_e": [{"site": "N1", "mean": -0.3, "tensor": [[-0.15, 0.07, -0.04], [0.28, -0.16, 0.01], [-0.08, -0.06, -0.58]]}, {"site": "N2", "mean": -0.74, "tensor": [[-0.87, 0.29, -0.59], [-0.09, -0.31, 0.13], [0.37, 0.24, -1.05]]}, {"site": "H1", "mean": 0.18, "tensor": [[0.29, 0.04, 0.03], [0.04, 0.21, -0.06], [0.03, -0.05, 0.04]]}, {"site": "H2", "mean": 0.2, "tensor": [[0.08, 0.03, 0.08], [0.02, 0.29, 0.01], [-0.03, -0.01, 0.24]]}, {"site": "H3", "mean": 0.14, "tensor": [[0.16, 0.11, 0.03], [0.04, 0.21, 0.02], [0.04, 0.01, 0.04]]}, {"site": "H4", "mean": 0.17, "tensor": [[0.15, 0.03, 0.07], [-0.02, 0.17, 0.02], [0.04, 0.08, 0.18]]}, {"site": "H5", "mean": 0.09, "tensor": [[0.08, -0.08, 0.14], [-0.07, 0.18, -0.01], [0.17, -0.06, 0.02]]}, {"site": "H6", "mean": 0.18, "tensor": [[0.13, -0.02, 0.01], [0.05, 0.24, 0.04], [-0.01, -0.03, 0.16]]}, {"site": "H7", "mean": 0.18, "tensor": [[0.17, 0.04, 0.01], [0.04, 0.17, -0.05], [0.04, -0.05, 0.21]]}, {"site": "H8", "mean": 0.16, "tensor": [[0.22, -0.01, -0.11], [0, 0.16, 0.02], [-0.05, 0.01, 0.09]]}, {"site": "Cu", "mean": 0.63, "tensor": [[0.66, -0.07, 0.2], [-0.16, 0.24, 0.29], [0.27, 0.38, 0.99]]}, {"site": "C1", "mean": -0.21, "tensor": [[-0.37, -0.2, 0.03], [-0.13, -0.12, 0.15], [0.38, 0.19, -0.15]]}, {"site": "C2", "mean": 0.6, "tensor": [[0.52, 0.22, -0.34], [0.19, 0.25, -0.17], [-0.82, -0.33, 1.02]]}, {"site": "C3", "mean": 0.0, "tensor": [[0, 0, -0.17], [0.04, -0.16, -0.12], [-0.03, 0.27, 0.17]]}, {"site": "C4", "mean": 0.93, "tensor": [[2.14, -0.3, 0.35], [-0.34, 0.05, -0.04], [1.18, -0.04, 0.61]]}, {"site": "C5", "mean": -0.01, "tensor": [[-0.1, -0.16, 0.03], [-0.18, 0.03, 0.15], [0.33, 0.37, 0.05]]}, {"site": "C6", "mean": -0.04, "tensor": [[0.12, 0.12, -0.08], [-0.06, -0.07, 0.03], [-0.38, -0.37, -0.16]]}, {"site": "C7", "mean": -0.53, "tensor": [[-1.38, -0.02, 0.39], [0.1, -0.16, -0.12], [-0.54, -0.07, -0.04]]}, {"site": "C8", "mean": 0.3, "tensor": [[0.45, -0.13, 0.1], [0.03, 0.18, 0.15], [-0.93, 0.04, 0.27]]}, {"site": "C9", "mean": -0.53, "tensor": [[-0.22, 0.13, -0.37], [0.08, -0.23, 0.1], [0.51, 0.16, -1.12]]}, {"site": "C10", "mean": 0.48, "tensor": [[0.65, -0.03, 0.55], [-0.05, -0.03, -0.12], [0.31, -0.11, 0.82]]}, {"site": "S", "mean": -0.67, "tensor": [[-1.5, -0.09, -0.05], [0.15, -0.26, -0.3], [-0.7, -0.22, -0.25]]}, {"site": "Cl", "mean": -1.22, "tensor": [[-1.24, 0.02, -0.26], [0.01, -0.87, -0.15], [-0.08, -0.36, -1.53]]}], "infrared_active_frequencies_cm-1": [74, 81, 95, 104, 112, 124, 144, 148, 158, 178, 193, 210, 217, 307, 308, 350, 405, 428, 475, 487, 525, 570, 637, 647, 709, 727, 760, 763, 787, 797, 875, 910, 953, 988, 1017, 1023, 1026, 1039, 1061, 1072, 1104, 1118, 1149, 1161, 1189, 1255, 1284, 1293, 1311, 1334, 1432, 1457, 1479, 1485, 1553, 1582, 1625, 1636, 3152, 3167, 3171, 3174, 3192, 3194, 3202, 3226], "permittivity_that_each_adds": [0.05, 0.04, 0.03, 0.01, 0.07, 0.05, 0.01, 0.09, 0.07, 0.07, 0.01, 0.01, 0.12, 0.01, 0.01, 0.0, 0.0, 0.0, 0.01, 0.01, 0.0, 0.0, 0.0, 0.0, 0.0, 0.0, 0.01, 0.0, 0.0, 0.01, 0.0, 0.0, 0.0, 0.0, 0.0, 0.0, 0.0, 0.0, 0.0, 0.0, 0.01, 0.0, 0.01, 0.0, 0.0, 0.0, 0.0, 0.0, 0.0, 0.0, 0.01, 0.0, 0.01, 0.01, 0.01, 0.0, 0.0, 0.0, 0.0, 0.0, 0.0, 0.0, 0.0, 0.0, 0.0, 0.0], "other_optical_frequencies_cm-1": [56, 59, 62, 77, 87, 104, 107, 117, 128, 132, 144, 170, 185, 186, 209, 241, 301, 314, 345, 406, 436, 474, 489, 526, 574, 637, 648, 711, 728, 761, 773, 785, 795, 870, 915, 953, 991, 1018, 1025, 1027, 1038, 1061, 1072, 1097, 1119, 1150, 1162, 1186, 1256, 1284, 1293, 1311, 1336, 1433, 1459, 1476, 1484, 1550, 1582, 1628, 1637, 3152, 3167, 3170, 3174, 3191, 3193, 3202, 3226], "highest_polar_longitudinal_frequency_cm-1": 3227}, "ground_state": {"method": "r²SCAN+rVV10", "program": "dft", "energy_above_hull_meV_per_atom": 254, "magnetic_order": "none"}, "notes_on_the_results": {"notes": ["The least direct gap is only 1.38 eV in r²SCAN+rVV10, whose gaps are usually too narrow, so the electronic permittivity and the figures that grow with it may be too large. In our tests r²SCAN's ε∞ was 7% above measurement in GaAs, but 29% in Cu₂O, whose band edge has d states.", "Of the 0.76 that the ions add to the mean permittivity, 0.12 comes from the vibration at 217 cm⁻¹ (kinetic energy 68% Cl and 27% Cu), 0.09 from that at 148 cm⁻¹ (45% C, 22% Cu and 15% Cl) and 0.07 from that at 178 cm⁻¹ (38% C, 35% Cl and 12% Cu). The polar vibrations' mean frequency, weighted by what each adds and taken over inverse squares, is 137 cm⁻¹.", "The lowest optical vibration's kinetic energy is 44% C, 29% Cu and 16% S, and the highest one's 91% H.", "The structure's symmetry forbids piezoelectricity.", "The remaining notes are on the crystal's structure and ground state.", "Its volume ends 6% smaller than in the measured structure from which it began. The calculation leaves out thermal and zero-point expansion."]}, "run_times": {"this_property": ["r²SCAN+rVV10 finite-difference Γ-point phonons with their ground state (46 atoms, 48 k-points): 31 min on 16 vCPUs (Intel Xeon).", "r²SCAN DFPT permittivity and Born charges with their ground state (46 atoms, 48 k-points, further k-points of its own for the field's response): 49 s on 16 vCPUs (Intel Xeon).", "Together these used 8.5 vCPU-hours."]}}